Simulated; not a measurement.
{"formula": "Tl2Cu2S3", "space_group": "Pnma", "property": "electric field gradients and quadrupole couplings", "method": {"name": "r²SCAN", "program": "dft", "known_error": "In our tests on 74 crystals, 83 quadrupole couplings of various elements lay typically 10% from the measured ones, and within 25% four times in five, though small ones can be far off."}, "notes": ["The gradients are for atoms at rest. Vzz is the tensor's principal value of largest size. A coupling is the size of eQVzz/h, for the isotope's tabulated quadrupole moment Q (Stone, IAEA, INDC(NDS)-0833, 2021). A site's number counts its element's sites in the structure's order.", "Spin–orbit coupling is left out, which can move the gradients at and beside Tl. In our tests it moved some heavy elements' by next to nothing, and Bi's in Bi₂Se₃ by over half.", "We haven't compared a gradient at Tl1 and Tl2 with measurement, so the known error doesn't cover it.", "The remaining notes are on the crystal's structure and ground state.", "r²SCAN puts Cu's and Ag's filled d levels too high, so such a compound's gap is typically 0.6 to 1.1 eV too narrow, and can close."], "caution": "The crystal's structure or ground state is in some doubt; see the notes after the results.", "structure": {"cell": {"a": 12.509, "b": 3.981, "c": 12.446}, "sites": [["Tl", "4c", 0.0663, 0.25, 0.2555], ["Tl", "4c", 0.1752, 0.25, 0.5804], ["Cu", "4c", 0.2021, 0.25, 0.8498], ["Cu", "4c", 0.4256, 0.25, 0.4754], ["S", "4c", 0.1253, 0.25, 0.056], ["S", "4c", 0.3635, 0.25, 0.2953], ["S", "4c", 0.381, 0.25, 0.8793]], "relaxed_in": "r²SCAN", "starting_structure": "a calculated one from the Materials Project"}, "values": {"sites": {"Tl1": {"Vzz_1e21_V_per_m2": -10.6, "asymmetry": 0.27}, "Tl2": {"Vzz_1e21_V_per_m2": 1.63, "asymmetry": 0.27}, "Cu1": {"Vzz_1e21_V_per_m2": 7.15, "asymmetry": 0.16, "Vzz_axis": "at 80° to its shortest bond (to S)", "isotope": "63Cu", "quadrupole_coupling_size_MHz": 38.0, "highest_NQR_line_MHz": 19.1}, "Cu2": {"Vzz_1e21_V_per_m2": 2.02, "asymmetry": 0.56, "Vzz_axis": "at 82° to its shortest bond (to S)", "isotope": "63Cu", "quadrupole_coupling_size_MHz": 10.7, "highest_NQR_line_MHz": 5.65}, "S1": {"Vzz_1e21_V_per_m2": 9.77, "asymmetry": 0.19, "isotope": "33S", "quadrupole_coupling_size_MHz": 16.4, "highest_NQR_line_MHz": 8.25}, "S2": {"Vzz_1e21_V_per_m2": 6.61, "asymmetry": 0.1, "isotope": "33S", "quadrupole_coupling_size_MHz": 11.1, "highest_NQR_line_MHz": 5.55}, "S3": {"Vzz_1e21_V_per_m2": -7.8, "asymmetry": 0.45, "isotope": "33S", "quadrupole_coupling_size_MHz": 13.1, "highest_NQR_line_MHz": 6.76}}}, "ground_state": {"method": "r²SCAN", "program": "dft", "energy_above_hull_meV_per_atom": 38, "magnetic_order": "none"}, "notes_on_the_results": {"notes": ["By Löwdin's projections, Cu1's d orbitals hold 9.75 electrons, and dxy + dx²−y² − (dxz + dyz)/2 − dz² is −0.03, with z along the axis of Vzz; Cu2's d orbitals hold 9.79 electrons, and dxy + dx²−y² − (dxz + dyz)/2 − dz² is −0.01, with z along the axis of Vzz. These counts move charge from anions to cations, so they compare only between sites with like neighbours, and to about 0.03 electron. A positive imbalance makes Vzz more positive, but uneven p orbitals, which aren't counted, often outweigh it.", "The remaining notes are on the crystal's structure and ground state.", "The ground state's band edges weren't searched for again with spin–orbit coupling, so its gap with that may be too wide."]}, "run_times": {"this_property": ["r²SCAN single point with electric field gradients (28 atoms, 90 k-points): 17 s on 16 vCPUs (AMD EPYC).", "r²SCAN single point (28 atoms, 90 k-points): 33 s on 16 vCPUs (AMD EPYC).", "Together these used 13 vCPU-minutes."]}}